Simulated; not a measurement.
{"step": "Rh(CH3)F5* → RhF5* + CH3*", "face": "Rh(111)", "about": "Part of a network of reactions for the thermal atomic layer deposition of Rh on itself. The slab was cut from the crystal at rev-vdW-DF2's lattice (a = 3.811 Å), and is 6.6 Å thick, with its lowest 50% of atoms held. In rev-vdW-DF2's tests of this slab with Cl, CO and an adatom, a finer k-mesh than the energies' moved an energy of adsorption by up to 0.01 eV (0.6%), a wider cell (where the site was the same) by 0.04 eV (2.1%), and more held layers by 0.06 eV (3.0%), where the percentages are of those energies' mean size. The clean slab has no moment in rev-vdW-DF2, but r²SCAN+rVV10 has a magnetic state that is 3 meV an atom lower, which isn't used.", "method": "Plane-wave PAW DFT in our DFT code. rev-vdW-DF2 made the structures and vibrations, from starts that learned potentials proposed, and r²SCAN+rVV10, optB88-vdW and RPBE are single points on those structures. optB88-vdW is close kin to rev-vdW-DF2, so their agreement shows little, and RPBE has no dispersion, so it binds large fragments too weakly. A star marks what is adsorbed. Each fragment is alone in its cell on a clean face, where a film that grows is crowded and rough. Energies are electronic, with no zero-point energy unless they say so. The slab is Rh64, with its lowest 32 atoms held, in a cell of 1.01 nm² by 25 Å, with a dipole correction. Its k-mesh is 2×2 shifted for structures and 3×3 shifted for energies, which are extrapolated from a Gaussian smearing of 0.2 eV. Each energy had a search for lower electronic states. rev-vdW-DF2's also tested for a magnet, and the other methods have spin only where it found one. Wavenumbers are with the slab held still, so by the reduced mass the stretch of a bond to one of its atoms is too low, by up to about half where that atom is much the lighter. Reactants and products are each at their lowest found, and apart, from runs that aren't among those timed here. Atoms count as bonded within 1.22 times the sum of their covalent radii plus 0.1 Å, and hollows of different stacking aren't told apart.", "search": "The learned potential PET-MAD began 18 scans and 40 guesses with the bonds half made, and refined the lowest, which it also tried at 24 other places. Another learned potential climbed from 32 copies of the lowest tops. DFT tried 2 of the lowest paths, and a lower one may exist. Moves between sites and conformers are taken to be faster than the step. One calculator jumped between all these structures, which is the likely cause of any warning on its trajectory's energy.", "known_errors": ["Against 15 barriers of small molecules on Ru, Rh, Ir and NiAl, derived from measurements (three are those of functionals that match molecular beams, one of them RPBE), the mean absolute error was 0.41 eV (46% of the mean size) in rev-vdW-DF2, 0.50 (55%) in r²SCAN+rVV10, 0.35 (39%) in optB88-vdW and 0.16 (18%) in RPBE. On average rev-vdW-DF2 put the 7 from the gas 0.56 eV (77%) too low, the 5 splittings on the surface 0.29 eV (31%) too low and the 3 recombinations 0.28 eV (22%) too high. In rev-vdW-DF2, 29 differences between them of over 0.2 eV (0.87 on average) were 58% off, and 86% had the right sign. So rev-vdW-DF2 missed our pass mark (0.2 eV and 25%, with differences under 50% off and 85% right in sign). RPBE met it. Trends between faces are barely tested. No measured case had a halogen, a precursor or a large ligand, or was on Mo or a silicide.", "In all 26 whole reactions that were checked against tabulated enthalpies (of metal halides, carbonyls and RuO₄), all four methods put the way from the gaseous precursor to the film too far uphill, by a mean 1.6 to 1.9 eV a molecule (47% to 57% of the mean size). Their spread doesn't show this error, and how it's shared among the steps is unknown.", "A random 162 steps were searched again on PET-MAD alone, about three times as hard and from another seed. In rev-vdW-DF2 its top was over 0.1 eV lower (about 14% of a typical barrier) in 24, and that much higher in 11. Only 10 of the lower ones were converged saddles that lead to the products, and those were at most 0.5 eV lower.", "As a test of the program alone, VASP made r²SCAN+rVV10 single points on the same structures for 1099 steps of smaller fragments without spin. Its barriers differed from our DFT code's by a mean 0.004 eV (0.6% of their mean size), and by at most 0.03."], "outcome": "The top is a saddle that was converged on DFT's forces, with a negative curvature along its mode. DFT relaxations from its two sides gave the structures before and after it. Those could stop at 0.05 eV/Å, so either may be a shelf and no true minimum.", "top_above_the_reactants_eV": {"rev-vdW-DF2": 1.35, "r²SCAN+rVV10": 1.16, "optB88-vdW": 1.35, "RPBE": 1.73, "range": "0.57 eV, 41% of their mean size (0.19 eV without RPBE)"}, "reaction_energy_eV": {"rev-vdW-DF2": -0.6, "optB88-vdW": -0.41, "RPBE": 0.16, "signs": "differ, but only by RPBE's"}, "rates": {"about": "By transition-state theory, at kT/h over the highest in free energy of the top and the two sides, with no tunnelling, diffusion or count of equivalent paths. Where two fragments meet, a constant is per site, and is to be multiplied by both coverages. The adsorbate's atoms vibrate harmonically on a rigid slab, with imaginary modes and those under 50 cm⁻¹ raised to that, which understates the entropy of what is loosely bound.", "°C": [200, 300, 400], "forward": {"rev-vdW-DF2_zero_point_change_to_the_top_eV": -0.08, "rev-vdW-DF2_prefactor_over_the_top_at_300_°C_per_s": "5.5e+11", "log10_rate_constant_per_s": {"rev-vdW-DF2": [-1.7, 0.6, 2.3], "r²SCAN+rVV10": [0.3, 2.3, 3.7], "optB88-vdW": [-1.8, 0.6, 2.2], "RPBE": [-5.8, -2.7, -0.6], "range": [6.1, 5.0, 4.3], "range_without_RPBE": [2.1, 1.7, 1.5]}}, "backward": {"rev-vdW-DF2_zero_point_change_to_the_top_eV": 0.02, "rev-vdW-DF2_prefactor_over_the_top_at_300_°C_per_s": "1.3e+13", "log10_rate_constant_per_s": {"rev-vdW-DF2": [-7.7, -4.1, -1.5], "r²SCAN+rVV10": [-10.1, -6.0, -3.2], "optB88-vdW": [-5.9, -2.6, -0.2], "RPBE": [-3.8, -0.8, 1.2], "range": [6.3, 5.2, 4.4], "range_without_RPBE": [4.2, 3.4, 3.0]}}}, "in_rev-vdW-DF2": {"apart": {"Rh(CH3)F5*": "F to 1 Rh (×3)", "RhF5*": "Rh to 2 Rh; F to 1 Rh (×4)", "CH3*": "C to 3 Rh"}, "along_the_path": {"before": {"eV_against_the_top_on_the_structures_mesh": -0.04, "parting_Rh1–C2_Å": 2.21, "bonded": "C to 1 Rh; F to 1 Rh (×3)"}, "top": {"eV_against_the_top_on_the_structures_mesh": 0.0, "parting_Rh1–C2_Å": 2.47, "bonded": "C to 1 Rh; F to 1 Rh (×3)"}, "after": {"eV_against_the_top_on_the_structures_mesh": -0.74, "parting_Rh1–C2_Å": 3.94, "bonded": "C to 1 Rh; F to 1 Rh (×3)"}}, "at_the_top": {"bonds_to_the_slab_Å": {"C2–Rh(s)": [2.08], "F6–Rh(s)": [2.0], "F8–Rh(s)": [2.15], "F9–Rh(s)": [2.0]}, "own_bonds_Å": {"Rh1–C2": 2.47, "Rh1–H5": 1.75, "C2–H5": 1.2, "Rh1–F6": 2.07, "Rh1–F7": 1.89, "Rh1–F8": 2.09, "Rh1–F9": 2.07, "Rh1–F10": 1.89}, "bader_charge_e": -1.29, "bader_charges_e": {"Rh1": 1.51, "C2": -0.18, "F6": -0.58, "F7": -0.5, "F8": -0.58, "F9": -0.58, "F10": -0.5}, "work_function_eV": {"clean": 5.43, "with_it": 6.97}, "d_band_centre_of_the_bonded_atoms_when_clean_eV": -1.77, "largest_move_of_a_slab_atom_Å": 0.34, "wavenumbers_cm-1": "122i 28 58 71 80 102 138 162 173 192 221 225 234 306 315 332 344 439 482 488 589 598 622 763 1148 1261 1570 2059 2913 3031", "structure_Å": "Rh1 0.00 0.00 2.93; C2 -2.19 1.03 2.41; H3 -2.81 0.18 2.72; H4 -2.63 1.99 2.74; H5 -1.32 1.11 3.23; F6 -1.00 -1.50 1.92; F7 -0.56 -1.23 4.25; F8 1.69 -1.02 2.25; F9 0.80 1.60 1.90; F10 0.90 1.06 4.22; Rh(s) -2.10 1.14 0.34; Rh(s) -0.78 -1.22 -0.04; Rh(s) 1.95 -1.20 0.12; Rh(s) 0.60 1.16 -0.05"}}, "doubts": ["Some of these results are doubtful; see the notes after them."], "notes_on_the_results": {"doubts": ["Rh(CH3)F5* has a moment, but r²SCAN+rVV10 would make the whole slab a magnet. So that method ran without spin, and its energy includes rev-vdW-DF2's change with spin, of -0.12 eV."]}, "run_times": ["a search for a fragment's poses with the learned potential PET-MAD (74 atoms): 810 s on 16 vCPUs (Intel Xeon).", "a search for a step's saddles with the learned potential PET-MAD (74 atoms): 1,851 s on 16 vCPUs (Intel Xeon).", "rev-vdW-DF2 search for a saddle and its ends in our DFT code, with the learned potential PET-MAD choosing the steps, 2 runs (74 atoms): 560 to 1,039 s each on 16 vCPUs (AMD EPYC).", "rev-vdW-DF2 relaxation of a slab in our DFT code (64 atoms): 27 s on 16 vCPUs (AMD EPYC).", "rev-vdW-DF2 single point on a slab in our DFT code, with a search for lower electronic states, 3 runs (64 to 74 atoms): 18 to 484 s each on 16 vCPUs (AMD EPYC).", "r²SCAN+rVV10 single point on a slab in our DFT code, with a search for lower electronic states, 2 runs (64 to 74 atoms): 101 to 218 s each on 16 vCPUs (AMD EPYC).", "optB88-vdW single point on a slab in our DFT code, with a search for lower electronic states, 2 runs (64 to 74 atoms): 40 to 166 s each on 16 vCPUs (AMD EPYC, Intel Xeon).", "RPBE single point on a slab in our DFT code, with a search for lower electronic states, 2 runs (64 to 74 atoms): 29 to 126 s each on 16 vCPUs (AMD EPYC).", "searches for saddles and their ends with a learned potential, and not DFT (74 atoms): 19 s on one shared H100.", "rev-vdW-DF2 force constants of an adsorbate by finite differences in our DFT code, 2 runs (74 atoms): 515 to 534 s each on 16 vCPUs (AMD EPYC, Intel Xeon)."]}